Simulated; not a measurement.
{"material": "amorphous SiO₂/largely crystalline HfO₂ with an oxide layer of 75% Mg and 25% Ca", "family": "dipole layers between amorphous silica and largely crystalline hafnia", "design": {"dopant": "Mg", "codopant": "Ca", "share": 25}, "added_cations_1e14_per_cm2": {"Ca": 1.81, "Mg": 5.44}, "method": "Learned potentials made this structure. NEP89 quenched the two films, and PET-MAD relaxed them, and then, with every mass set to 25 u, melted the middle of the stack at 5000 K, held it at 3200 K for 4.5 ps, cooled it to 1400 K in 9 ps and then to 100 K, and relaxed it. r²SCAN at 500 eV (PAW, Γ point, dipole correction) then relaxed it for up to 12 steps, towards 0.12 eV/Å. Atoms tagged 0 stayed where the potentials put them, and those tagged 2 moved as one body. The undoped stacks' and crystalline oxides' values were calculated beforehand in the DFT code, with the same PAW files. A threshold shift is the vacuum step of a blank, which is the same stack with a layer of HfO₂, less this stack's.", "check_against_measurements": "This method missed its check: for six elements, differences between mean shifts were 0.32 V off, where 0.25 was allowed and predicting no change gives 0.44. That supports a large change's direction, and not its size. The other quantities are unchecked. No measured shift was compared for Ca.", "limits": "There is no silicon channel, gate metal or fixed charge, and the layer was put at the interface by hand. The potentials have no explicit long-range electrostatics. PET-MAD's energies favour large dipoles more than r²SCAN's do, so it probably exaggerates differences between layers. The slab's free faces can set its gap. The melt's height is fixed by an assumed volume for each oxide, which the added thickness mostly repeats.", "note": "This is one small glass. Its step scatters from glass to glass by 0.6 to 1.2 V, depending on the layer, so only the mean of many is a prediction. A state's shares are as the DFT code divides it among the atoms, and another division would give other shares.", "zero_of_the_shifts": "The blank only adds HfO₂ to HfO₂, which should shift nothing, yet its vacuum step lies 0.26 ± 0.05 V from that of the stack with no layer, for an unknown cause. So the zero of these shifts is unsure by about that much, and those from the blank were mostly more negative than the measured ones.", "threshold_shift_of_all_cells_V": {"mean": -0.391, "standard_error": 0.074, "cells": 128, "mean_from_the_stack_with_no_layer": -0.126}, "r2SCAN": {"vacuum_step_hafnia_less_silica_eV": -0.268, "slab_gap_eV": 4.002, "highest_filled_state_shares": {"Si": 0.01, "O": 0.94, "Hf": 0.03, "Mg": 0.02, "Ca": 0.0}, "lowest_empty_state_shares": {"Si": 0.18, "O": 0.62, "Hf": 0.12, "Mg": 0.06, "Ca": 0.03}, "threshold_shift_V": -0.353, "largest_force_left_eV_per_angstrom": 0.093, "dopants": {"Ca": {"effective_coordination_number": 5.67, "oxygen_bond_angstrom": 2.379, "share_of_its_oxygens_on_Si": 0.58, "share_of_its_oxygens_on_Hf": 0.5}, "Mg": {"effective_coordination_number": 4.55, "oxygen_bond_angstrom": 2.039, "share_of_its_oxygens_on_Si": 0.46, "share_of_its_oxygens_on_Hf": 0.62}}, "Si_O_Si_bridges": 43, "oxygens_on_one_Si": 11, "O_O_bonds": 0}, "structure_from_the_learned_potentials": {"cell_angstrom": [10.5, 10.5, 29.0], "elements": "Si O O Si Si O O O O Si O O O Si O Si O Si O O O O Si O Si Si Si Si O O Si O O O Si Si Si Si O O O O Si O O O Si O O O O O O O O Si O O O O O O O O O Si O Si O Si O Si O O O Hf O O Hf O Hf Hf Hf O O Hf Hf O Hf O O O Hf O Hf O O O O O Hf Hf O O Hf O Hf O O O O O O Hf Hf O O Hf O O O O O Hf O Hf O O O Hf O Hf O O O Hf Hf O O Hf O O O O Mg Mg Ca O Mg Mg O Mg O O O O O O Mg Ca", "tags": "0111101011101010110111000111001100110100100001010011111111011110001000012122112121212112222112111121222122111121111221221211222222122112121121211111111111111111", "positions_angstrom": [[6.169, 8.598, 8.865], [0.086, 0.738, 12.479], [9.856, 3.144, 10.252], [9.026, 0.496, 11.978], [9.49, 3.82, 14.521], [3.147, 6.063, 7.105], [4.192, 3.467, 11.93], [7.966, 6.501, 6.362], [5.254, 8.189, 10.179], [7.814, 8.051, 12.516], [0.422, 3.252, 17.644], [3.481, 0.656, 8.525], [10.186, 4.986, 15.345], [1.668, 5.991, 7.796], [6.193, 8.186, 12.57], [1.436, 3.488, 6.496], [1.591, 9.055, 14.215], [1.44, 1.635, 12.786], [7.749, 8.847, 9.056], [1.145, 0.862, 16.8], [4.985, 1.304, 10.542], [1.609, 7.601, 11.79], [9.06, 3.06, 6.842], [9.16, 4.525, 7.486], [2.323, 1.757, 8.713], [0.026, 3.974, 11.496], [4.784, 4.832, 12.519], [0.884, 6.955, 10.537], [2.502, 4.258, 5.483], [5.231, 5.897, 5.705], [8.808, 7.83, 9.794], [9.507, 3.991, 12.823], [0.892, 1.212, 9.234], [1.892, 6.64, 9.275], [4.885, 7.796, 11.718], [0.912, 2.369, 16.245], [6.396, 6.218, 6.849], [2.254, 8.071, 13.167], [6.425, 4.864, 7.786], [9.197, 1.808, 7.875], [8.165, 7.366, 13.909], [5.918, 7.503, 7.705], [6.14, 3.351, 7.21], [2.119, 2.193, 7.16], [5.834, 2.175, 8.279], [2.916, 2.8, 9.802], [3.899, 4.96, 6.133], [3.739, 8.551, 12.638], [10.445, 3.09, 5.902], [4.702, 3.563, 6.46], [2.22, 6.666, 14.09], [2.768, 1.18, 11.944], [0.301, 5.492, 11.022], [1.252, 3.166, 12.168], [4.423, 6.218, 11.744], [3.717, 2.183, 11.095], [6.366, 4.713, 12.598], [9.026, 0.718, 10.339], [7.493, 2.953, 6.327], [4.223, 4.929, 14.086], [8.111, 7.214, 11.129], [10.332, 8.184, 10.231], [2.262, 3.283, 16.111], [9.209, 6.753, 8.693], [0.376, 6.528, 6.875], [5.028, 0.92, 8.944], [8.594, 9.465, 12.309], [9.854, 1.72, 9.358], [5.696, 10.062, 8.444], [9.309, 6.097, 7.245], [1.32, 4.409, 7.856], [3.512, 6.132, 14.953], [7.485, 10.147, 21.699], [7.495, 8.732, 17.911], [2.231, 2.411, 23.465], [5.735, 3.783, 21.989], [2.539, 6.299, 19.188], [0.566, 8.932, 17.922], [3.987, 6.366, 23.092], [2.266, 8.756, 19.839], [2.235, 3.781, 21.992], [4.639, 9.252, 15.608], [9.234, 9.033, 21.992], [4.192, 0.991, 17.63], [5.738, 5.221, 23.515], [7.636, 2.184, 19.348], [0.55, 7.495, 19.291], [7.484, 7.621, 21.508], [0.487, 6.368, 23.092], [0.482, 7.62, 21.508], [9.235, 7.662, 23.465], [5.796, 1.093, 19.697], [4.017, 2.191, 16.072], [5.737, 10.471, 23.515], [2.14, 4.664, 18.0], [5.702, 8.783, 19.884], [2.856, 5.84, 16.376], [9.299, 3.372, 19.963], [2.232, 7.661, 23.467], [9.264, 10.084, 15.901], [2.234, 9.032, 21.993], [7.487, 6.368, 23.091], [3.98, 7.62, 21.509], [4.32, 0.595, 14.954], [0.485, 1.118, 23.09], [0.485, 10.146, 21.701], [0.5, 2.222, 19.48], [8.918, 6.203, 19.155], [2.247, 1.126, 19.448], [10.057, 2.451, 15.258], [0.481, 2.37, 21.505], [5.596, 6.317, 18.981], [9.504, 0.901, 19.268], [9.046, 5.412, 17.323], [7.363, 7.444, 19.401], [9.235, 10.471, 23.515], [3.978, 2.37, 21.506], [5.944, 4.486, 17.871], [0.487, 4.897, 21.702], [2.236, 10.47, 23.516], [2.066, 3.676, 19.82], [5.732, 2.413, 23.461], [4.038, 8.868, 17.56], [4.005, 7.661, 19.329], [2.238, 5.22, 23.517], [3.985, 1.119, 23.09], [9.232, 2.413, 23.461], [3.985, 4.896, 21.702], [5.733, 7.662, 23.463], [9.235, 3.784, 21.99], [7.772, 3.641, 17.897], [7.486, 1.119, 23.088], [3.984, 10.146, 21.702], [7.53, 0.843, 17.749], [5.881, 3.58, 19.759], [5.734, 9.034, 21.991], [4.097, 2.099, 19.425], [7.48, 2.372, 21.505], [0.557, 5.969, 17.796], [9.172, 9.897, 17.96], [9.236, 5.221, 23.515], [9.265, 8.673, 19.823], [7.486, 4.898, 21.7], [5.629, 3.278, 16.131], [0.552, 10.43, 15.06], [7.573, 3.279, 12.726], [6.704, 5.713, 14.662], [8.025, 1.451, 12.78], [0.694, 6.654, 15.777], [2.23, 10.128, 18.174], [3.979, 3.666, 18.027], [5.948, 10.177, 18.347], [4.662, 7.265, 15.037], [1.67, 1.516, 14.356], [6.484, 9.528, 15.604], [7.085, 5.86, 16.849], [7.902, 3.677, 14.675], [9.374, 7.172, 16.416], [8.151, 8.424, 15.621], [7.592, 1.285, 15.53]]}, "structure_after_r2SCAN": {"cell_angstrom": [10.5, 10.5, 29.0], "elements": "Si O O Si Si O O O O Si O O O Si O Si O Si O O O O Si O Si Si Si Si O O Si O O O Si Si Si Si O O O O Si O O O Si O O O O O O O O Si O O O O O O O O O Si O Si O Si O Si O O O Hf O O Hf O Hf Hf Hf O O Hf Hf O Hf O O O Hf O Hf O O O O O Hf Hf O O Hf O Hf O O O O O O Hf Hf O O Hf O O O O O Hf O Hf O O O Hf O Hf O O O Hf Hf O O Hf O O O O Mg Mg Ca O Mg Mg O Mg O O O O O O Mg Ca", "tags": "0111101011101010110111000111001100110100100001010011111111011110001000012122112121212112222112111121222122111121111221221211222222122112121121211111111111111111", "positions_angstrom": [[6.169, 8.598, 8.865], [0.312, 0.682, 12.225], [9.922, 3.152, 10.222], [9.214, 0.47, 11.942], [9.879, 4.005, 14.441], [3.147, 6.063, 7.105], [4.302, 3.571, 11.833], [7.966, 6.501, 6.362], [5.271, 8.203, 10.148], [7.924, 8.119, 12.515], [1.116, 3.367, 17.413], [3.481, 0.656, 8.525], [10.585, 5.235, 15.147], [1.668, 5.991, 7.796], [6.328, 8.462, 12.496], [1.436, 3.488, 6.496], [1.798, 8.696, 14.374], [1.575, 1.604, 12.674], [7.749, 8.847, 9.056], [1.584, 0.957, 16.712], [5.068, 1.341, 10.517], [1.577, 7.671, 11.797], [9.06, 3.06, 6.842], [9.16, 4.525, 7.486], [2.323, 1.757, 8.713], [0.193, 3.991, 11.403], [5.098, 4.835, 12.414], [0.905, 7.009, 10.521], [2.502, 4.258, 5.483], [5.231, 5.897, 5.705], [8.821, 7.844, 9.785], [9.765, 4.089, 12.749], [0.892, 1.212, 9.234], [1.892, 6.64, 9.275], [5.046, 7.878, 11.71], [1.449, 2.408, 15.961], [6.396, 6.218, 6.849], [2.442, 7.951, 13.1], [6.425, 4.864, 7.786], [9.197, 1.808, 7.875], [8.239, 7.412, 13.896], [5.918, 7.503, 7.705], [6.14, 3.351, 7.21], [2.119, 2.193, 7.16], [5.834, 2.175, 8.279], [2.967, 2.814, 9.764], [3.899, 4.96, 6.133], [3.812, 8.603, 12.497], [10.445, 3.09, 5.902], [4.702, 3.563, 6.46], [2.644, 6.472, 13.786], [2.947, 1.201, 11.908], [0.394, 5.513, 10.942], [1.403, 3.14, 12.066], [4.744, 6.275, 11.756], [3.825, 2.253, 11.056], [6.662, 4.614, 12.4], [9.015, 0.727, 10.32], [7.493, 2.953, 6.327], [4.698, 4.951, 14.024], [8.159, 7.238, 11.139], [10.355, 8.222, 10.167], [2.825, 3.252, 15.697], [9.209, 6.753, 8.693], [0.376, 6.528, 6.875], [5.028, 0.92, 8.944], [8.813, 9.452, 12.29], [9.854, 1.72, 9.358], [5.696, 10.062, 8.444], [9.309, 6.097, 7.245], [1.32, 4.409, 7.856], [3.921, 6.191, 14.766], [8.124, 10.296, 21.482], [8.062, 8.891, 17.734], [2.87, 2.561, 23.247], [6.374, 3.932, 21.772], [3.12, 6.45, 18.987], [1.208, 9.026, 17.64], [4.626, 6.516, 22.875], [2.863, 8.912, 19.636], [2.874, 3.931, 21.774], [5.046, 9.403, 15.436], [9.873, 9.182, 21.775], [4.892, 1.106, 17.427], [6.377, 5.37, 23.298], [8.291, 2.332, 19.143], [1.202, 7.652, 19.092], [8.122, 7.77, 21.29], [1.126, 6.517, 22.875], [1.121, 7.769, 21.29], [9.874, 7.812, 23.248], [6.458, 1.234, 19.49], [4.616, 2.36, 15.924], [6.376, 10.621, 23.297], [2.679, 4.807, 17.838], [6.28, 8.947, 19.656], [3.294, 5.949, 16.2], [9.95, 3.515, 19.722], [2.871, 7.811, 23.25], [9.699, 10.124, 15.732], [2.873, 9.181, 21.776], [8.126, 6.517, 22.874], [4.619, 7.769, 21.291], [4.622, 0.724, 14.778], [1.124, 1.268, 22.872], [1.124, 10.295, 21.484], [1.137, 2.337, 19.252], [9.34, 6.253, 19.009], [2.902, 1.264, 19.237], [10.485, 2.682, 15.19], [1.12, 2.519, 21.288], [6.148, 6.466, 18.789], [10.135, 1.016, 19.11], [9.566, 5.567, 17.178], [7.921, 7.589, 19.214], [9.874, 10.62, 23.298], [4.617, 2.519, 21.289], [6.497, 4.638, 17.704], [1.126, 5.046, 21.485], [2.875, 10.62, 23.299], [2.671, 3.822, 19.632], [6.371, 2.562, 23.243], [4.484, 8.978, 17.356], [4.603, 7.808, 19.132], [2.877, 5.369, 23.3], [4.624, 1.268, 22.873], [9.871, 2.562, 23.244], [4.624, 5.045, 21.484], [6.372, 7.812, 23.246], [9.874, 3.933, 21.772], [8.319, 3.793, 17.692], [8.125, 1.268, 22.871], [4.623, 10.295, 21.485], [8.202, 0.997, 17.568], [6.45, 3.726, 19.559], [6.373, 9.183, 21.774], [4.75, 2.215, 19.231], [8.119, 2.521, 21.288], [1.068, 6.088, 17.688], [9.78, 10.01, 17.787], [9.875, 5.371, 23.298], [9.907, 8.779, 19.578], [8.125, 5.048, 21.482], [6.164, 3.541, 15.914], [1.03, 10.274, 15.161], [7.921, 3.278, 12.698], [7.005, 5.611, 14.581], [8.329, 1.446, 12.844], [1.132, 6.96, 15.639], [2.831, 10.239, 18.01], [4.515, 3.753, 17.787], [6.582, 10.353, 18.069], [4.976, 7.415, 14.803], [1.764, 1.394, 14.245], [6.873, 9.728, 15.581], [7.593, 6.036, 16.667], [8.31, 3.759, 14.607], [9.862, 7.369, 16.368], [8.454, 8.453, 15.639], [8.222, 1.358, 15.356]]}, "run_times": ["melt and quench of 2 cells with the learned potential PET-MAD, 64 runs (160 atoms): 2,763 to 6,867 s each on 4 vCPUs (AMD EPYC).", "r²SCAN relaxation, 128 runs (160 atoms): 96 to 1,149 s each on 16 vCPUs (AMD EPYC, Intel Xeon).", "HSE06 single point, 4 runs (160 atoms): 396 to 776 s each on 16 vCPUs (AMD EPYC, Intel Xeon)."]}